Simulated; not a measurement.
{"formula": "Bi2TeS2", "space_group": "R-3m", "property": "electronic permittivity and Born charges", "method": {"name": "HSE06 perturbation theory, with the ions held, on the structure from r²SCAN+rVV10", "program": "dft", "known_error": "In our tests of HSE06 on 19 crystals without moments, the electronic permittivity was typically 2% from the measured one, and at worst 35% too low."}, "notes": ["The indices and the reflectance, at normal incidence, hold well below the gap and above the vibrations, and the polarisability is by Clausius and Mossotti's relation. A single permittivity is a mean over directions, and the single index and the reflectance follow from the mean electronic permittivity. The principal indices are listed lowest first, and the birefringence is their spread.", "Tensors have x along a and y in the plane of a and b, and a Born tensor is that of the atom at its site's listed position, with a row for each direction of the field.", "The structure's stability wasn't tested in HSE06.", "The remaining notes are on the crystal's structure and ground state.", "The ground state's two gaps alone don't show whether spin–orbit coupling has inverted the bands.", "Without spin–orbit coupling, the gap in r²SCAN+rVV10 of a compound of Pb, Bi or Po can be far wider than the real one, as it is in PbTe and Bi₂Te₃.", "With spin–orbit coupling a gap in r²SCAN+rVV10 is usually too narrow, unless the bands are inverted, so it needn't be nearer the real one than the gap without."], "caution": "Some of these results are doubtful; see the notes after them.", "structure": {"cell": {"a": 4.156, "c": 29.013}, "sites": [["Bi", "6c", 0, 0, 0.4077], ["Te", "3a", 0, 0, 0], ["S", "6c", 0, 0, 0.2127]], "relaxed_in": "r²SCAN+rVV10", "starting_structure": "a calculated one from the Open Quantum Materials Database"}, "values": {"electronic_permittivity": 14.8, "refractive_index": 3.84, "principal_refractive_indices": [3.029, 4.19, 4.19], "birefringence": 1.162, "reflectance_below_the_gap": 0.345, "electronic_polarisability_Å3_per_formula_unit": 28.4, "electronic_permittivity_tensor": [[17.6, 0, 0], [0, 17.6, 0], [0, 0, 9.17]], "born_charges_e": [{"site": "Bi", "mean": 5.65, "tensor": [[7.2, 0, 0], [0, 7.2, 0], [0, 0, 2.56]]}, {"site": "Te", "mean": -3.75, "tensor": [[-4.22, 0, 0], [0, -4.22, 0], [0, 0, -2.8]]}, {"site": "S", "mean": -3.77, "tensor": [[-5.08, 0, 0], [0, -5.08, 0], [0, 0, -1.16]]}]}, "ground_state": {"method": "r²SCAN+rVV10", "program": "dft", "energy_above_hull_meV_per_atom": 87, "magnetic_order": "none"}, "notes_on_the_results": {"notes": ["Those differ slightly, which adds to the error of any difference between the runs, and can by itself fail a check.", "The field's first k-mesh was too coarse, so HSE06's response is from a finer one.", "Where the gap without exact exchange is narrow or closed, as it is here, HSE06's electronic permittivity can be far off. In our test on PbS, as HSE06 relaxed it, it was 24% too low.", "Spin–orbit coupling more than halves the gap in r²SCAN+rVV10, so these values, which leave it out, may be far off."]}, "run_times": {"this_property": ["HSE06 single point (5 atoms, 64 k-points): 7 s on 16 vCPUs (AMD EPYC).", "HSE06 DFPT permittivity and Born charges with their ground state (5 atoms, 64 k-points): 9.1 min on 16 vCPUs (AMD EPYC).", "r²SCAN DFPT permittivity and Born charges with their ground state (5 atoms, 64 k-points): 88 s on 4 vCPUs (AMD EPYC).", "r²SCAN DFPT permittivity and Born charges with their ground state (5 atoms, 200 k-points, further k-points of its own for the field's response): 15 s on 16 vCPUs (AMD EPYC).", "HSE06 DFPT permittivity and Born charges with their ground state (5 atoms, 392 k-points, further k-points of its own for the field's response): 1.9 min on 32 vCPUs (AMD EPYC).", "Together these used 3.6 vCPU-hours."]}}